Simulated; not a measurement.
{"formula": "LiUCl6", "space_group": "C2", "property": "orbital make-up of the electronic states", "method": {"name": "r²SCAN+rVV10, with Löwdin's projections of the states", "program": "our DFT code", "known_error": "In our tests on 61 crystals, our DFT code and VASP agreed within 0.05 eV on a centre and 1 point on a share nine times in ten, but another choice of orbitals often changes a share by 10 to 60% of itself, and typically moves a centre by 0.1 eV, or by 0.3 for an early metal's d and 0.7 for a metal's p."}, "notes": ["Our DFT code projects the states on free atoms' orbitals, made orthogonal by Löwdin's method, and our own script averages over energy, so counts and shares are approximate.", "A shell's centre is the mean energy of the middle 80% of its filled states, over all its element's atoms, and its marks are the means around their 10% and 90% points. Its count includes its share of the bonds, so a formally empty shell has one too.", "Energies are from the valence-band top, and states are counted down to −12 eV, or −17 for U 6d and Cl 3p. A shell may have gaps between its marks, so its centre is a mean and needn't be a level. Weight in a distant band can pull a mark far out, and the centre too.", "In reality the 5f states of U are much changed by spin–orbit coupling and by correlation, which are left out, so their figures are only a rough guide.", "The shares of the highest filled and the lowest empty state are means over any states that are degenerate with them. Those within 0.3 eV can differ, since a flatter band nearby can outweigh that state.", "The rest of the states lies in shells that aren't named, such as most elements' outer s, or in no orbital, as between the atoms. Most metals' empty p shells aren't projected on, so their neighbours' counts and shares take in part of that weight.", "The d shell of U is wide enough to take in part of the neighbours' states, so its weight in the filled states can be too high.", "The remaining notes are on the crystal's structure and ground state.", "A partly filled 5f shell has several states in r²SCAN, and a calculation can end in one that is up to 0.1 eV per atom above the lowest, with another gap and another ranking of the magnetic orders. In our tests against measurement, r²SCAN bound uranium's fluorides and chlorides too strongly, by 0.06 to 0.24 eV per atom, and most at its highest valences.", "The ground state's moments on uranium are the spins alone, without the orbital moments that spin–orbit coupling brings. The real moments on uranium, and their order, may be quite different, or they may vanish.", "r²SCAN puts the filled 5f levels of uranium too high and the empty ones too low, so the real gap may be much wider than r²SCAN's, as it was by 1.5 to 2 eV in our tests of three dioxides.", "With spin–orbit coupling a gap in r²SCAN+rVV10 is usually too narrow, so it needn't be nearer the real one than the gap without.", "r²SCAN+rVV10 can choose the wrong magnetic order, or give one to a crystal that really has none."], "caution": "The crystal's structure or ground state is in some doubt; see the notes after the results.", "structure": {"cell": {"a": 6.381, "b": 10.94, "c": 6.388, "beta": 110.71}, "sites": [["Li", "2a", 0, 0, 0], ["U", "2b", 0, 0.1686, 0.5], ["Cl", "4c", 0.2358, 1.0041, 0.7562], ["Cl", "4c", 0.2457, 0.3296, 0.7503], ["Cl", "4c", 0.242, 0.1614, 0.261]], "relaxed_in": "r²SCAN+rVV10", "starting_structure": "a calculated one, made by putting other elements into a structure from the Materials Project or the Crystallography Open Database and relaxing it with the learned potential PET-OMat"}, "values": {"filled_shells": {"U 6d": {"electrons_per_atom": 2.5, "centre_eV": null, "lower_mark_eV": null, "upper_mark_eV": -2.3}, "U 5f": {"electrons_per_atom": 2.7, "centre_eV": -1.25, "lower_mark_eV": -2.5, "upper_mark_eV": 0.0}, "Cl 3p": {"electrons_per_atom": 5.3, "centre_eV": -2.23, "lower_mark_eV": -3.6, "upper_mark_eV": -1.2}}, "shares_within_0.3_eV_of_the_valence_band_top_percent": {"U 5f": 99}, "shares_within_0.3_eV_of_the_conduction_band_bottom_percent": {"U 5f": 79, "Cl 3p": 18, "the rest": 2}, "shares_of_the_highest_filled_state_percent": {"U 5f": 99, "Cl 3p": 1}, "shares_of_the_lowest_empty_state_percent": {"U 5f": 80, "Cl 3p": 16, "the rest": 4}, "other_spins_edge_below_the_valence_band_top_eV": 0.9, "other_spins_edge_above_the_conduction_band_bottom_eV": 0.29, "top_and_bottom_have_opposite_spins": false}, "ground_state": {"method": "r²SCAN+rVV10", "program": "our DFT code", "energy_above_hull_meV_per_atom": 10, "magnetic_order": "ferromagnetic", "kind_of_order_is_decided_in_this_method": false}, "notes_on_the_results": {"notes": ["Part of U 6d lies far down, among the s bands, which pull its lower mark down to −14.6 eV, and can pull its centre too, which comes out at −5.48 eV, so neither is given as a value.", "The remaining notes are on the crystal's structure and ground state.", "The crystal's relaxation moved far from the starting structure.", "The crystal's strongest bonds, judged by their lengths, formed chains before its relaxation, and now form a three-dimensional network.", "The crystal lies 10 meV per atom above another structure of this formula, one built by analogy with a form of BaUI₆, in space group C2/c.", "The magnetic order is undecided, since the lowest states are too close to rank with confidence.", "The gap depends on the order: in r²SCAN+rVV10 and on the same k-points, another state, with opposed spins and no net moment, has a gap that is 0.11 eV wider."]}, "run_times": {"this_property": ["Our DFT code, r²SCAN+rVV10 single point with density of states (8 atoms, 5×5×5 k-mesh, 1,210-point k-mesh for the density of states, spin-polarised): 51 s on 16 vCPUs (AMD EPYC)."]}}